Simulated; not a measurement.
{"film": "amorphous In–Ga–Zn oxide (In:Ga:Zn = 1:3:2)", "defect": "one added H", "method": "Plane-wave PAW DFT in VASP 6.6.1, with the potentials In_d, Ga_d_GW, Zn, O and H, at 450 eV, in a periodic amorphous cell of about 72 metal atoms, made self-consistent at the one k-point (¼, ¼, ¼). Each run begins with a rough one in PBEsol, which in a charged cell gives a BRMIX warning, as it starts from neutral atoms. Every run is a single point at a structure that r²SCAN relaxed in our DFT code, in a cell that a learned potential had quenched. A defect's structure is a minimum from a search about one site. It needn't be the lowest there, nor its charge the stable one. The cell has one defect for about 100 O, and a uniform background cancels any charge. Its O are matched to the perfect film's by the least movement, which also names any vacant site, and a distance from the defect is from the nearest of that site and its H. r²SCAN and LAK are meta-GGAs, and HSE06 is a screened hybrid. A quadrupole coupling, as NMR sees it, is C_Q = eQV_zz/h, where V_zz is the largest principal value in size of the electric field gradient at the nucleus, with the atoms at rest and no spin. η is that tensor's asymmetry, from 0 to 1, and near 1 the sign of C_Q means little. Q is 2.85783 for ²H, −25.58 for ¹⁷O, 772 for ¹¹⁵In, 107 for ⁷¹Ga and 122 for ⁶⁷Zn, in mb (Pyykkö, Mol. Phys. 116, 1328, 2018), the last good to 8%. The cores are frozen, so their polarisation is left out. The atoms described are any H, any hydroxyl's O, the nearest metal to any H on metal and, where electrons are trapped, the nearby metal or pair of metals whose spheres gain most s electrons in r²SCAN. Beside an H, those must also match the metals that hold the electrons in our DFT code. If that leaves no O or no metal, the most changed one is added, which is that within 4 Å whose 1s level the defect moves most, up or down. In, Ga and Zn count as bonded to O within 2.65, 2.35 and 2.5 Å, and to H within 2.45, 2.2 and 2.25, and H to O within 1.3.", "film's_making": "The film is modelled by 8 cubic, periodic and stoichiometric cells of 168 atoms, with no surface and no hydrogen of their own. A learned potential cooled each from a melt, at 10 K/ps from 1,900 to 700 K, at no pressure. r²SCAN relaxed the cells to zero pressure, though a cube keeps a shear stress of about 1 GPa, and aged them: it put a vacancy (neutral, and +2) or a proton at each O, or a hydride beside each metal atom, relaxed, undid that and relaxed again, and kept any form that was over 0.04 eV lower with no O–O or metal–metal bond. A wider search can still find lower ones. A sputtered or ALD film isn't made so, and its structure may differ.", "known_errors": "Against PySCF's r²SCAN with all electrons in 11 small molecules, the gradients at In, Ga and Zn were on average 10 to 12% too small with the usual potentials, and 2 to 4% with semicore ones, which free the next s and p shells. With either they were about 4% too small at O, and 3% too large at H. In four cells of amorphous InGaZnO₄, semicore potentials raised In's by 10%, Ga's by 9% and Zn's by 4%. No value here is corrected for that. In five defects' cells with the usual potentials, a cutoff of 600 eV or four k-points moved an element's in r²SCAN by under 1% on average. No larger cell was tried, and no second code has repeated a film.", "lab_check": "Against seven measured couplings of Zn, Ga and O in crystalline oxides and hydroxides, r²SCAN's median miss was 20%, which misses our bar of 15%, LAK's 20% and HSE06's 18%. r²SCAN's were 20 to 26% too small at three Ga, 43% at the one Zn, and up to 17% too large at three O. With semicore potentials, which we tried afterwards, its median miss was 18%. We found none at In or H, or in a film.", "series": "Quadrupole couplings: added H atoms in amorphous In–Ga–Zn oxide (In:Ga:Zn = 1:3:2)", "cell": {"name": "cell 2, site 142", "atoms_with_no_defect": "In12 Ga36 Zn24 O96", "side_Å": 12.81, "film's_density_g/cm³": 5.48}, "charge": "−1", "hydrogen_is": "H on metal", "atoms_within_4_Å_of_the_defect_or_described_below,_by_their_numbers_in_this_cell,_xyz_in_Å": "H 168: 0.00 0.00 0.00; In 11: -1.03 1.47 0.18; Zn 65: 0.92 -1.84 -0.75; O 156: 1.83 0.94 1.52; O 128: -2.51 -0.03 -0.74; O 89: 2.27 -0.74 -1.51; O 82: -0.72 -2.09 -1.76; Zn 62: 1.44 0.85 -2.38; Zn 67: -2.56 -0.97 1.04; O 141: -1.07 -2.04 1.93; O 142: -0.74 1.78 2.35; Ga 12: 2.30 -0.73 2.02; O 126: -0.27 1.74 -2.63; O 136: 0.07 3.19 -0.30; O 93: 2.68 -1.92 0.70; Ga 28: -2.36 -1.30 -2.28; Ga 22: 1.04 2.16 2.66; O 151: 0.67 -3.74 0.01; O 72: 2.73 2.13 -1.67; In 7: 3.13 2.23 0.36; O 90: 1.25 -1.23 3.44; O 109: -2.90 2.56 0.25; Ga 47: -0.88 -3.67 1.06", "about_this_form": ["This form came from a search for H on metal, which usually isn't the lowest at this charge: in r²SCAN a hydroxyl beside a metal–metal bond is often lower.", "The film doesn't go back once this defect is undone, so its changes include a lasting rearrangement."], "nuclei": [{"nucleus": "²H of atom 168", "is": "an H on metal", "neighbours_(and_how_many_O_each_metal_has)": "In at 1.80 Å (4 O), Zn at 2.19 Å (4 O); nearest O at 2.56 and 2.62 Å", "C_Q_MHz": {"r²SCAN": 0.055, "LAK": 0.057, "HSE06": 0.057}, "η": {"r²SCAN": 0.03, "LAK": 0.02, "HSE06": 0.04}}, {"nucleus": "¹⁷O of atom 93", "is": "the most changed O within 4 Å", "neighbours_(and_how_many_O_each_metal_has)": "Ga at 1.82 Å (4 O), Zn at 1.96 Å (5 O), Ga at 2.01 Å (5 O), Zn at 2.28 Å (4 O)", "from_the_defect_Å": 3.37, "in_the_perfect_film": "Ga at 1.87 Å (4 O), Ga at 1.90 Å (4 O), Zn at 2.09 Å (5 O), Zn at 2.27 Å (4 O)", "moved_from_there_Å": 0.28, "in_the_perfect_film_in_r²SCAN": {"C_Q_MHz": 3.51, "η": 0.92}, "C_Q_MHz": {"r²SCAN": 3.89, "LAK": 3.78, "HSE06": 3.97}, "η": {"r²SCAN": 0.62, "LAK": 0.63, "HSE06": 0.62}}, {"nucleus": "¹¹⁵In of atom 11", "is": "the nearest metal to an H on metal", "neighbours": "O at 2.09, 2.17, 2.21 and 2.30 Å; H at 1.80 Å; nearest metal Zn at 3.01 Å", "from_the_defect_Å": 1.8, "in_the_perfect_film": "O at 2.09, 2.12, 2.21, 2.21 and 2.23 Å; nearest metal Zn at 3.08 Å", "moved_from_there_Å": 0.15, "in_the_perfect_film_in_r²SCAN": {"C_Q_MHz": 239, "η": 0.29}, "C_Q_MHz": {"r²SCAN": -318, "LAK": -317, "HSE06": -333}, "η": {"r²SCAN": 0.87, "LAK": 0.86, "HSE06": 0.87}}], "other_atoms_within_4_Å": {"columns": "the atom (and its neighbours), its distance from the defect in Å, C_Q in MHz in the perfect film in r²SCAN, the same here in r²SCAN, LAK and HSE06, and η here in r²SCAN", "rows": ["Zn 65 (4 O and 1 H, was 4 O) 2.19 49.6 39.9 40.5 40.1 0.59", "O 156 (InGa2) 2.56 5.04 4.64 4.39 4.80 0.49", "O 128 (In2GaZn) 2.62 -3.17 3.10 2.95 3.20 0.82", "O 89 (Ga2Zn2, was InZn2) 2.82 6.01 -2.61 -2.54 -2.68 0.48", "O 82 (Ga2Zn) 2.83 5.12 5.40 5.00 5.62 0.34", "Zn 62 (4 O) 2.91 10.1 22.1 22.5 22.3 0.29", "Zn 67 (4 O) 2.93 15.8 18.8 19.1 19.2 0.47", "O 141 (Ga2Zn) 3.00 5.44 5.96 5.62 6.12 0.16", "O 142 (InGa2) 3.04 5.37 4.56 4.23 4.78 0.44", "Ga 12 (4 O) 3.15 15.2 17.3 17.4 18.0 0.37", "O 126 (Ga2Zn) 3.17 3.91 4.50 4.18 4.67 0.27", "O 136 (InGaZn) 3.21 5.32 5.34 4.95 5.56 0.14", "Ga 28 (5 O, was 4 O) 3.53 23.2 -20.1 -20.2 -20.9 0.95", "Ga 22 (4 O) 3.58 19.5 21.9 22.0 22.7 0.19", "O 151 (Ga2Zn2) 3.80 3.87 3.97 3.85 4.08 0.89", "O 72 (InGaZn) 3.84 4.43 4.23 3.95 4.41 0.51", "In 7 (6 O) 3.86 -191 -159 -158 -169 0.96", "O 90 (Ga3) 3.86 5.20 4.78 4.40 5.03 0.09", "O 109 (In3Zn) 3.88 -2.17 -2.28 -2.11 -2.41 0.51", "Ga 47 (4 O) 3.93 9.8 10.0 9.9 10.4 0.85"]}, "run_times": ["r²SCAN ground state, with core levels and field gradients, in VASP, 2 runs (168 to 169 atoms): 569 to 660 s each on 16 vCPUs (AMD EPYC).", "LAK ground state, with core levels and field gradients, in VASP (169 atoms): 679 s on 16 vCPUs (AMD EPYC).", "HSE06 ground state, with core levels and field gradients, in VASP (169 atoms): 3,920 s on 16 vCPUs (AMD EPYC)."]}